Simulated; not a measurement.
{"material": "ScRu2", "structure_type": "space group P6_3/mmc", "space_group": "P6_3/mmc (194)", "method": "Plane-wave PAW DFT, on a perfect, fully ordered crystal. r²SCAN, PBEsol and RPBE each relaxed it at 0 K within its space group, and searched its primitive cell for a lower electronic or magnetic state. Each keeps its own lattice. The main method is r²SCAN, whose lattice and moments any further method takes, with no such search. Spin–orbit coupling is left out unless it's named. The linearised Boltzmann equation was solved with harmonic phonons and their couplings from density-functional perturbation theory. It leaves out thermal expansion, anharmonicity, defects, and scattering by other electrons or by spins. A mean resistivity is that of the mean conductivity. A mean free path is the Fermi surface's ρλ over the resistivity, unless it's weighted by the current.", "lab_check": "This method missed its lab check. At room temperature the main method differed from the measured phonon-limited resistivities of 10 compounds by a factor of 1.6 on average (7 too low). Studies of one compound can differ by 70%. It differed from 16 less certain values, most of which include defects' resistance, by a factor of 1.9 on average (15 too low).", "conventional_cell_by_method": {"r²SCAN": {"a_A": 5.0948, "c_A": 8.611}, "PBEsol": {"a_A": 5.0762, "c_A": 8.5155}, "RPBE": {"a_A": 5.166, "c_A": 8.6723}}, "primitive_cell_in_r²SCAN": {"vectors_A": [[5.0948, 0.0, 0.0], [-2.5474, 4.4122, 0.0], [0.0, 0.0, 8.611]], "fractional_sites": [["Sc", 0.3333, 0.6667, 0.0683], ["Sc", 0.6667, 0.3333, 0.5683], ["Sc", 0.6667, 0.3333, 0.9317], ["Sc", 0.3333, 0.6667, 0.4317], ["Ru", 0.0, 0.0, 0.0], ["Ru", 0.0, 0.0, 0.5], ["Ru", 0.828, 0.6559, 0.25], ["Ru", 0.3441, 0.172, 0.25], ["Ru", 0.828, 0.172, 0.25], ["Ru", 0.172, 0.3441, 0.75], ["Ru", 0.6559, 0.828, 0.75], ["Ru", 0.172, 0.828, 0.75]]}, "doubts": ["Some of these results are doubtful; see the notes after them."], "by_method": {"r²SCAN": {"resistivity_uohm_cm": {"295 K": {"along a": 74.4, "along c": 44.7, "mean": 60.9}, "373 K": {"along a": 95.1, "along c": 57.7, "mean": 78.2}, "673 K": {"along a": 170.0, "along c": 106.0, "mean": 142.0}}, "at_295_K": {"mean_free_path_nm": {"along a": 1.83, "along c": 1.47}, "current_weighted_mean_free_path_nm": {"along a": 2.26, "along c": 1.68}}, "on_the_0_K_Fermi_surface": {"electron_phonon_coupling": 0.947, "transport_coupling": {"along a": 0.898, "along c": 0.932}, "log_mean_phonon_meV": 14.9, "squared_plasma_energy_eV2": {"along a": 13.6, "along c": 23.9}}}, "PBEsol": {"resistivity_uohm_cm": {"295 K": {"along a": 68.5, "along c": 39.2, "mean": 54.8}, "373 K": {"along a": 88.1, "along c": 50.6, "mean": 70.7}, "673 K": {"along a": 159.0, "along c": 94.7, "mean": 130.0}}, "at_295_K": {"mean_free_path_nm": {"along a": 1.91, "along c": 1.62}, "current_weighted_mean_free_path_nm": {"along a": 2.34, "along c": 1.81}}, "on_the_0_K_Fermi_surface": {"electron_phonon_coupling": 0.855, "transport_coupling": {"along a": 0.825, "along c": 0.844}, "log_mean_phonon_meV": 15.6, "squared_plasma_energy_eV2": {"along a": 13.3, "along c": 24.3}}}, "RPBE": {"resistivity_uohm_cm": {"295 K": {"along a": 82.2, "along c": 46.4, "mean": 65.4}, "373 K": {"along a": 105.0, "along c": 59.6, "mean": 83.7}, "673 K": {"along a": 185.0, "along c": 110.0, "mean": 151.0}}, "at_295_K": {"mean_free_path_nm": {"along a": 1.69, "along c": 1.41}, "current_weighted_mean_free_path_nm": {"along a": 2.11, "along c": 1.6}}, "on_the_0_K_Fermi_surface": {"electron_phonon_coupling": 0.901, "transport_coupling": {"along a": 0.865, "along c": 0.885}, "log_mean_phonon_meV": 14.3, "squared_plasma_energy_eV2": {"along a": 11.9, "along c": 22.0}}}, "r²SCAN with spin–orbit coupling": {"resistivity_uohm_cm": {"295 K": {"along a": 86.0, "along c": 49.6, "mean": 69.1}, "373 K": {"along a": 110.0, "along c": 63.2, "mean": 88.1}, "673 K": {"along a": 194.0, "along c": 115.0, "mean": 158.0}}, "at_295_K": {"mean_free_path_nm": {"along a": 1.65, "along c": 1.38}, "current_weighted_mean_free_path_nm": {"along a": 2.01, "along c": 1.54}}, "on_the_0_K_Fermi_surface": {"electron_phonon_coupling": 1.01, "transport_coupling": {"along a": 0.932, "along c": 0.965}, "log_mean_phonon_meV": 15.1, "squared_plasma_energy_eV2": {"along a": 12.3, "along c": 21.9}}}}, "mean_resistivity_at_295_K": {"range_across_methods_as_percent_of_their_mean": 23.0, "over_copper's_in_the_same_functional": {"r²SCAN": 36.7, "PBEsol": 33.8, "RPBE": 35.0, "r²SCAN with spin–orbit coupling": 41.7}}, "convergence_in_r²SCAN_at_295_K": {"meshes": {"electrons": [12, 12, 8], "phonons": [3, 3, 2], "scattering": [12, 12, 8]}, "compared_with": "only a scattering mesh of half the divisions", "largest_change_of_the_resistivity_along_an_axis_percent": -1.2}, "notes_on_the_results": {"doubts": ["By 373 K its mean free path is as short as 1.2 nm, or a few atomic spacings, where the Boltzmann equation is unreliable."]}, "run_times": ["r²SCAN relaxation of the crystal, with a search for lower electronic states, in the DFT code (12 atoms): 275 s on 32 vCPUs (AMD EPYC 9755).", "PBEsol relaxation of the crystal, with a search for lower electronic states, in the DFT code (12 atoms): 107 s on 32 vCPUs (Intel Xeon).", "RPBE relaxation of the crystal, with a search for lower electronic states, in the DFT code (12 atoms): 113 s on 32 vCPUs (AMD EPYC 9755).", "r²SCAN phonons and phonon-limited resistivity, in the DFT code, 2 runs (12 atoms): 4,216 to 8,041 s each on 32 vCPUs (Intel Xeon).", "PBEsol phonons and phonon-limited resistivity, in the DFT code (12 atoms): 196 s on one H100.", "RPBE phonons and phonon-limited resistivity, in the DFT code, 2 runs (12 atoms): 83 to 185 s each on one H100.", "r²SCAN with spin–orbit coupling phonons and phonon-limited resistivity, in the DFT code, 2 runs (12 atoms): 16,531 to 30,880 s each on 32 vCPUs (Intel Xeon).", "PBEsol phonons and phonon-limited resistivity, in the DFT code (12 atoms): 1,222 s on 32 vCPUs (AMD EPYC)."]}